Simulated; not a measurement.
{"formula": "CuIn2SeS3", "space_group": "P1", "property": "plasma frequency and Fermi velocity", "method": {"name": "r²SCAN", "program": "The DFT code and BoltzTraP2 26.3.1", "known_error": "In our tests on 28 metals, its plasma frequencies missed the measured ones by 13% in the median and were mostly too high, most of all in the magnets Fe and FeSn, at 1.7 and 2.6 times the measured."}, "notes": ["BoltzTraP2 interpolated the bands from 604 irreducible k-points. The sums over the Fermi surface are at 300 K, without spin–orbit coupling. The plasma frequency is Drude's, unscreened. All electrons are taken to have one mean free path λ, which isn't calculated. Correlations that make electrons heavier are left out.", "These are the figures of the magnetic order that is given, and can change much with that order."], "caution": "The crystal's structure or ground state is in some doubt; see the notes after the results.", "values": {"plasma_frequency_eV": 1.59, "rms_fermi_velocity_1e5_m_per_s": 2.2, "resistivity_times_mean_free_path_1e-16_ohm_m2": 46.5, "lowest_plasma_frequency_eV": 1.43, "highest_plasma_frequency_eV": 1.73, "resistivity_times_mean_free_path_along_best_axis_1e-16_ohm_m2": 40.1, "resistivity_times_mean_free_path_along_worst_axis_1e-16_ohm_m2": 57.4, "spin_polarisation_of_current_percent": -69}, "structure": {"cell": {"a": 5.588, "b": 5.335, "c": 6.82, "alpha": 112.93, "beta": 113.13, "gamma": 89.88}, "sites": [["Cu", "1a", 0, 0, 0], ["In", "1a", 0.5069, 0.4831, 0.9938], ["In", "1a", 0.7524, 0.2291, 0.4928], ["Se", "1a", 0.1344, 0.654, 0.7268], ["S", "1a", 0.3534, 0.3514, 0.2422], ["S", "1a", 0.6292, 0.0709, 0.7427], ["S", "1a", 0.9039, 0.8533, 0.2407]], "relaxed_in": "r²SCAN", "starting_structure": "a calculated one from the Open Quantum Materials Database"}, "ground_state": {"method": "r²SCAN", "program": "dft", "energy_above_hull_meV_per_atom": 96, "magnetic_order": "ferromagnetic"}, "notes_on_the_results": {"notes": ["The plasma frequency is 1.73 eV at 9° from [10−1], 1.59 at 14° from [1−11] and 1.43 at 14° from [111], with a root mean square of 1.59.", "The resistivity times λ is 40.1 × 10⁻¹⁶ Ω m² at 4° from [10−1], 45.0 at 18° from [1−11] and 57.4 at 9° from [111], with a harmonic mean of 46.5.", "The mean plasma frequency is 0.62 eV for the majority spin and 1.46 eV for the minority spin, which add in squares. In these sums the two spins have 0.11 and 0.38 states per eV and atom, with root-mean-square velocities of 1.84 and 2.29 × 10⁵ m/s. With one relaxation time, the current's spin polarisation is 69%, in favour of the minority spin.", "The remaining notes are on the crystal's structure and ground state.", "DFT often gives a metal weak moments that the real one lacks, so this one's may not be real."]}, "run_times": {"this_property": ["r²SCAN single point with band energies, 3 runs (7 atoms, 672 k-points, spin-polarised): from 43 s (bands at 320 k-points) to 70 s (bands at 604 k-points) on 16 vCPUs (AMD EPYC), summing to 2.9 min.", "BoltzTraP2, band interpolation and Boltzmann transport, 2 runs (7 atoms, 6 bands): 5 s (246 irreducible k-points) and 6 s (604 irreducible k-points) on 4 vCPUs (AMD EPYC).", "Together these used 47 vCPU-minutes."]}}